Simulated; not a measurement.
{"formula": "TbNiIn2", "space_group": "Cmcm", "property": "shifts of the vibrations at Γ with pressure", "method": {"name": "harmonic modes at Γ, from force constants by perturbation theory in r²SCAN, in cells with 2% less and more volume, with the shape and atoms relaxed", "program": "Our DFT code, with our own scripts for the modes and their slopes", "known_error": "In our only test on a metal, Sb, the slope was nearly twice the measured one, while in 14 insulators without moments, half of 62 measured slopes, all under 10 cm⁻¹ per GPa, were met within 0.4."}, "notes": ["A Grüneisen parameter is −d ln ν/d ln V, and a slope is that times the frequency over the bulk modulus, both at zero pressure and 0 K.", "In our tests, two codes' Grüneisen parameters differed by up to 0.15 for lines above 170 cm⁻¹, and mostly by up to 0.4 for those from 90 to 150, and none under 90 was compared. For a line near 90 cm⁻¹ that pressure softens fast, they were −5.9 and −4.4.", "In our tests on 20 non-magnetic metals in r²SCAN, 1.5 times the k-points along each axis changed the highest line's Grüneisen parameter by 3% or less in 18, and by 10 and 14% in the other two.", "The k-points can move a metal's low modes far: in our tests a denser mesh raised one by half in one metal, and made a large imaginary one real in another.", "Our tests of these vibrations against measurement had no crystal with a partly filled 4f shell in the core.", "The remaining notes are on the crystal's structure and ground state.", "Tb is calculated as trivalent, with its 4f electrons held in the core, so their moment and levels are left out. Its PAW file is pslibrary's, regenerated with an added f projector that was set by agreement with VASP."], "caution": "Some of these results are doubtful; see the notes after them.", "structure": {"cell": {"a": 4.318, "b": 10.453, "c": 7.305}, "sites": [["Tb", "4c", 0, 0.0677, 0.25], ["Ni", "4c", 0, 0.7874, 0.25], ["In", "8f", 0, 0.3555, 0.0497]], "relaxed_in": "r²SCAN", "starting_structure": "a calculated one from the Materials Project"}, "values": {"highest_mode_slope_cm-1_per_GPa": 3.6, "highest_mode_gruneisen_parameter": 1.64, "least_gruneisen_parameter_of_modes_from_50_cm-1": 1.5, "modes": [{"frequency_cm-1": 79, "symmetry": "Ag", "allowed_in": "Raman", "gruneisen_parameter": 2.0, "slope_cm-1_per_GPa": 1.8, "kinetic_energy_and_motion": "Tb 81%, In 18%"}, {"frequency_cm-1": 82, "symmetry": "B1u", "allowed_in": "infrared", "gruneisen_parameter": 1.6, "slope_cm-1_per_GPa": 1.5, "kinetic_energy_and_motion": "In 86%"}, {"frequency_cm-1": 84, "symmetry": "B3g", "allowed_in": "Raman", "gruneisen_parameter": 1.8, "slope_cm-1_per_GPa": 1.7, "kinetic_energy_and_motion": "Tb 54%, In 44%"}, {"frequency_cm-1": 85, "symmetry": "B1g", "allowed_in": "Raman", "gruneisen_parameter": 1.8, "slope_cm-1_per_GPa": 1.8, "kinetic_energy_and_motion": "Tb 59%, In 35%"}, {"frequency_cm-1": 105, "symmetry": "Au", "allowed_in": "neither Raman nor infrared", "gruneisen_parameter": 2.0, "slope_cm-1_per_GPa": 2.3, "kinetic_energy_and_motion": "In 100%"}, {"frequency_cm-1": 109, "symmetry": "B2u", "allowed_in": "infrared", "gruneisen_parameter": 2.6, "slope_cm-1_per_GPa": 3.2, "kinetic_energy_and_motion": "Tb 62%, In 27%"}, {"frequency_cm-1": 113, "symmetry": "B1g", "allowed_in": "Raman", "gruneisen_parameter": 1.5, "slope_cm-1_per_GPa": 1.9, "kinetic_energy_and_motion": "Tb 38%, In 34%, Ni 28%"}, {"frequency_cm-1": 113, "symmetry": "B3u", "allowed_in": "infrared", "gruneisen_parameter": 2.5, "slope_cm-1_per_GPa": 3.1, "kinetic_energy_and_motion": "Tb 64%, In 23%"}, {"frequency_cm-1": 115, "symmetry": "B1u", "allowed_in": "infrared", "gruneisen_parameter": 1.6, "slope_cm-1_per_GPa": 2.1, "kinetic_energy_and_motion": "Tb 54%, In 37%"}, {"frequency_cm-1": 120, "symmetry": "B3g", "allowed_in": "Raman", "gruneisen_parameter": 1.8, "slope_cm-1_per_GPa": 2.4, "kinetic_energy_and_motion": "In 84%"}, {"frequency_cm-1": 121, "symmetry": "Ag", "allowed_in": "Raman", "gruneisen_parameter": 1.6, "slope_cm-1_per_GPa": 2.2, "kinetic_energy_and_motion": "Ni 77%, In 22%"}, {"frequency_cm-1": 126, "symmetry": "B2g", "allowed_in": "Raman", "gruneisen_parameter": 1.5, "slope_cm-1_per_GPa": 2.2, "kinetic_energy_and_motion": "In 100%"}, {"frequency_cm-1": 132, "symmetry": "B3g", "allowed_in": "Raman", "gruneisen_parameter": 1.8, "slope_cm-1_per_GPa": 2.6, "kinetic_energy_and_motion": "In 56%, Tb 43%"}, {"frequency_cm-1": 144, "symmetry": "B2u", "allowed_in": "infrared", "gruneisen_parameter": 1.9, "slope_cm-1_per_GPa": 3.2, "kinetic_energy_and_motion": "Ni 71%, In 28%"}, {"frequency_cm-1": 148, "symmetry": "Ag", "allowed_in": "Raman", "gruneisen_parameter": 2.1, "slope_cm-1_per_GPa": 3.6, "kinetic_energy_and_motion": "In 86%"}, {"frequency_cm-1": 165, "symmetry": "B2u", "allowed_in": "infrared", "gruneisen_parameter": 1.7, "slope_cm-1_per_GPa": 3.1, "kinetic_energy_and_motion": "In 93%"}, {"frequency_cm-1": 176, "symmetry": "Ag", "allowed_in": "Raman", "gruneisen_parameter": 1.86, "slope_cm-1_per_GPa": 3.7, "kinetic_energy_and_motion": "In 74%, Ni 23%"}, {"frequency_cm-1": 181, "symmetry": "B3u", "allowed_in": "infrared", "gruneisen_parameter": 1.99, "slope_cm-1_per_GPa": 4.1, "kinetic_energy_and_motion": "Ni 73%, In 26%"}, {"frequency_cm-1": 187, "symmetry": "B1u", "allowed_in": "infrared", "gruneisen_parameter": 1.82, "slope_cm-1_per_GPa": 3.8, "kinetic_energy_and_motion": "Ni 73%, In 26%"}, {"frequency_cm-1": 187, "symmetry": "B1g", "allowed_in": "Raman", "gruneisen_parameter": 2.0, "slope_cm-1_per_GPa": 4.2, "kinetic_energy_and_motion": "Ni 66%, In 31%"}, {"frequency_cm-1": 196, "symmetry": "B3g", "allowed_in": "Raman", "gruneisen_parameter": 1.64, "slope_cm-1_per_GPa": 3.6, "kinetic_energy_and_motion": "Ni 82%, In 16%"}], "bulk_modulus_GPa": 89, "percent_change_of_axes_for_1_percent_of_volume": {"a": 0.25, "b": 0.41, "c": 0.33}}, "ground_state": {"method": "r²SCAN", "program": "our DFT code", "energy_above_hull_meV_per_atom": 0, "magnetic_order_without_4f_moments": "none"}, "notes_on_the_results": {"notes": ["If it's really a metal, free electrons largely hide the infrared lines.", "A separate calculation of its harmonic spectrum, by frozen waves, found no imaginary mode at its own wavevectors."]}, "run_times": {"this_property": ["Our DFT code, r²SCAN relaxation in a fixed cell, 6 runs (8 atoms, 540 k-points): from 14 s (2 steps) to 40 s (4 steps) on 16 vCPUs, summing to 2.3 min.", "Our DFT code, r²SCAN DFPT Γ-point phonons with their ground state, 3 runs (8 atoms, 540 k-points): 12 to 16 min each on 16 vCPUs (Intel Xeon), summing to 41 min.", "Together these used 11 vCPU-hours."]}}